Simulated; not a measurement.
{"step": "Hf(N(CH3)2)3(NH3)* → Hf(N(CH3)2)3* + NH3*", "face": "HfN(100)", "about": "Part of a network of reactions for the thermal atomic layer deposition of HfN on itself. The slab was cut from the crystal at rev-vdW-DF2's lattice (a = 4.529 Å), and is 6.9 Å thick, with its lowest 50% of atoms held and Hf and N outermost. In rev-vdW-DF2 it had the lowest surface energy of 6 endings with the film's own formula, of 6 low-index faces that aren't polar, each in its smallest cell. In rev-vdW-DF2's tests of this slab with Cl, CO and an adatom, a finer k-mesh than the energies' moved an energy of adsorption by up to 0.02 eV (1.1%), a wider cell (where the site was the same) by 0.01 eV (0.6%), and more held layers by 0.07 eV (3.0%), where the percentages are of those energies' mean size. Its low work function can bring the program's warning of density in the vacuum, but 7.5 Å more vacuum moved the energies of NH₃, NH₂ and Br by at most 0.001 eV (0.1% of their binding). Vibrations are taken on a rigid slab, so by the reduced mass the stretch of a bond to one of its N, other than H's, can be a quarter or more too low.", "method": "Plane-wave PAW DFT in our DFT code. rev-vdW-DF2 made the structures and vibrations, from starts that learned potentials proposed, and r²SCAN+rVV10, optB88-vdW and RPBE are single points on those structures. optB88-vdW is close kin to rev-vdW-DF2, so their agreement shows little, and RPBE has no dispersion, so it binds large fragments too weakly. A star marks what is adsorbed. Each fragment is alone in its cell on a clean face, where a film that grows is crowded and rough. Energies are electronic, with no zero-point energy unless they say so. The slab is Hf60N60, with its lowest 60 atoms held, in a cell of 1.54 nm² by 27.5 Å, with a dipole correction. Its k-mesh is 2×2 shifted for structures and 3×3 shifted for energies, which are extrapolated from a Gaussian smearing of 0.2 eV. Each energy had a search for lower electronic states. rev-vdW-DF2's also tested for a magnet, and the other methods have spin only where it found one. Wavenumbers are with the slab held still, so by the reduced mass the stretch of a bond to one of its atoms is too low, by up to about half where that atom is much the lighter. Reactants and products are each at their lowest found, and apart, from runs that aren't among those timed here. Atoms count as bonded within 1.22 times the sum of their covalent radii plus 0.1 Å, and hollows of different stacking aren't told apart.", "search": "The learned potential PET-MAD began 18 scans and 40 guesses with the bonds half made, and refined the lowest, which it also tried at 24 other places. Another learned potential climbed from 32 copies of the lowest tops. DFT tried 1 of the lowest paths, and a lower one may exist. Moves between sites and conformers are taken to be faster than the step. One calculator jumped between all these structures, which is the likely cause of any warning on its trajectory's energy.", "known_errors": ["Against 15 barriers of small molecules on Ru, Rh, Ir and NiAl, derived from measurements (three are those of functionals that match molecular beams, one of them RPBE), the mean absolute error was 0.41 eV (46% of the mean size) in rev-vdW-DF2, 0.50 (55%) in r²SCAN+rVV10, 0.35 (39%) in optB88-vdW and 0.16 (18%) in RPBE. On average rev-vdW-DF2 put the 7 from the gas 0.56 eV (77%) too low, the 5 splittings on the surface 0.29 eV (31%) too low and the 3 recombinations 0.28 eV (22%) too high. In rev-vdW-DF2, 29 differences between them of over 0.2 eV (0.87 on average) were 58% off, and 86% had the right sign. So rev-vdW-DF2 missed our pass mark (0.2 eV and 25%, with differences under 50% off and 85% right in sign). RPBE met it. Trends between faces are barely tested. No measured case had a halogen, a precursor or a large ligand, or was on Mo or a silicide.", "In all 26 whole reactions that were checked against tabulated enthalpies (of metal halides, carbonyls and RuO₄), all four methods put the way from the gaseous precursor to the film too far uphill, by a mean 1.6 to 1.9 eV a molecule (47% to 57% of the mean size). Their spread doesn't show this error, and how it's shared among the steps is unknown.", "A random 162 steps were searched again on PET-MAD alone, about three times as hard and from another seed. In rev-vdW-DF2 its top was over 0.1 eV lower (about 14% of a typical barrier) in 24, and that much higher in 11. Only 10 of the lower ones were converged saddles that lead to the products, and those were at most 0.5 eV lower.", "As a test of the program alone, VASP made r²SCAN+rVV10 single points on the same structures for 1099 steps of smaller fragments without spin. Its barriers differed from our DFT code's by a mean 0.004 eV (0.6% of their mean size), and by at most 0.03."], "outcome": "The top is a saddle that was converged on DFT's forces, with a negative curvature along its mode. DFT relaxations from its two sides gave the structures before and after it. Those could stop at 0.05 eV/Å, so either may be a shelf and no true minimum.", "top_above_the_reactants_eV": {"r²SCAN+rVV10": 0.93, "optB88-vdW": 0.85, "RPBE": 1.1}, "reaction_energy_eV": {"rev-vdW-DF2": -0.51, "r²SCAN+rVV10": -0.58, "optB88-vdW": -0.55, "RPBE": -1.0, "range": "0.49 eV, 74% of their mean size (0.07 eV without RPBE)", "signs": "agree"}, "rates": {"about": "By transition-state theory, at kT/h over the highest in free energy of the top and the two sides, with no tunnelling, diffusion or count of equivalent paths. Where two fragments meet, a constant is per site, and is to be multiplied by both coverages. The adsorbate's atoms vibrate harmonically on a rigid slab, with imaginary modes and those under 50 cm⁻¹ raised to that, which understates the entropy of what is loosely bound.", "°C": [200, 300, 400], "forward": {"rev-vdW-DF2_zero_point_change_to_the_top_eV": 0.04, "rev-vdW-DF2_prefactor_over_the_top_at_300_°C_per_s": "4.6e+12", "log10_rate_constant_per_s": {"rev-vdW-DF2": [3.1, 4.8, 6.0], "r²SCAN+rVV10": [2.4, 4.2, 5.5], "optB88-vdW": [3.2, 4.9, 6.0], "RPBE": [0.6, 2.7, 4.2], "range": [2.6, 2.2, 1.8], "range_without_RPBE": [0.8, 0.7, 0.5]}}, "backward": {"rev-vdW-DF2_zero_point_change_to_the_top_eV": 0.05, "rev-vdW-DF2_prefactor_over_the_top_at_300_°C_per_s": "1.6e+11", "log10_rate_constant_per_s": {"rev-vdW-DF2": [-3.9, -1.3, 0.6], "r²SCAN+rVV10": [-5.4, -2.5, -0.5], "optB88-vdW": [-4.2, -1.5, 0.3], "RPBE": [-11.7, -7.7, -4.9], "range": [7.8, 6.4, 5.5], "range_without_RPBE": [1.5, 1.2, 1.1]}}}, "in_rev-vdW-DF2": {"apart": {"Hf(N(CH3)2)3(NH3)*": "Hf to 4 Hf and 1 N; N to 1 Hf (×3)", "Hf(N(CH3)2)3*": "Hf to 4 Hf and 1 N; N to 1 Hf (×2)", "NH3*": "N to 1 Hf"}, "along_the_path": {"before": {"eV_against_the_top_on_the_structures_mesh": -0.8, "parting_Hf1–N29_Å": 2.4, "bonded": "Hf to 4 Hf and 1 N; N to 1 Hf (×3)"}, "top": {"eV_against_the_top_on_the_structures_mesh": 0.0, "parting_Hf1–N29_Å": 2.69, "bonded": "Hf to 4 Hf and 1 N; N to 1 Hf (×4)"}, "after": {"eV_against_the_top_on_the_structures_mesh": -0.1, "parting_Hf1–N29_Å": 3.56, "bonded": "Hf to 4 Hf and 1 N; N to 1 Hf (×4)"}}, "at_the_top": {"bonds_to_the_slab_Å": {"Hf1–N(s)": [2.11], "Hf1–Hf(s)": [3.01, 3.13, 3.13, 3.31], "N6–Hf(s)": [2.35], "N15–Hf(s)": [2.33], "N24–Hf(s)": [2.34], "N29–Hf(s)": [2.59]}, "own_bonds_Å": {"Hf1–N6": 2.26, "C2–N6": 1.48, "N6–C7": 1.48, "Hf1–N15": 2.37, "C11–N15": 1.48, "N15–C16": 1.48, "Hf1–N24": 2.35, "C20–N24": 1.48, "N24–C25": 1.48, "Hf1–N29": 2.69}, "bader_charge_e": -0.63, "bader_charges_e": {"Hf1": 1.73, "C2": 0.29, "N6": -1.21, "C7": 0.29, "C11": 0.3, "N15": -1.21, "C16": 0.31, "C20": 0.3, "N24": -1.21, "C25": 0.29, "N29": -1.16}, "work_function_eV": {"clean": 2.87, "with_it": 2.52}, "d_band_centre_of_the_bonded_atoms_when_clean_eV": 1.44, "largest_move_of_a_slab_atom_Å": 0.17, "wavenumbers_cm-1": "160i 64 65 69 74 104 126 134 136 153 160 162 165 168 179 188 190 198 201 210 234 250 252 259 321 333 347 382 386 389 412 428 531 553 601 612 880 884 894 992 996 1000 1049 1055 1064 1080 1082 1085 1106 1112 1115 1165 1166 1178 1195 1353 1359 1363 1383 1392 1396 1407 1414 1421 1426 1428 1434 1442 1448 1449 1471 1482 1495 1527 1555 2795 2812 2830 2838 2851 2857 2861 2863 2880 2894 2903 2914 2991 3018 3037 3072 3072 3113 3133 3153 3372", "structure_Å": "Hf1 0.00 0.00 2.14; C2 0.52 3.13 2.88; H3 1.16 4.02 2.67; H4 -0.44 3.29 2.40; H5 0.38 3.08 3.97; N6 1.18 1.92 2.34; C7 2.57 2.02 2.83; H8 2.66 1.79 3.91; H9 3.24 1.36 2.28; H10 2.93 3.06 2.69; C11 -3.24 0.01 2.88; H12 -3.28 -0.95 2.36; H13 -3.13 -0.17 3.97; H14 -4.24 0.47 2.74; N15 -2.19 0.89 2.35; C16 -2.51 2.20 2.95; H17 -2.18 2.28 4.01; H18 -2.07 3.03 2.39; H19 -3.60 2.37 2.93; C20 3.07 -1.10 2.98; H21 3.79 -1.93 2.94; H22 3.53 -0.26 2.45; H23 2.95 -0.81 4.05; N24 1.79 -1.50 2.36; C25 1.56 -2.86 2.88; H26 1.27 -2.85 3.96; H27 2.49 -3.46 2.81; H28 0.81 -3.40 2.29; N29 -1.38 -2.28 2.51; H30 -1.49 -1.76 3.41; H31 -2.33 -2.64 2.29; H32 -0.82 -3.10 2.74; Hf(s) -2.08 1.01 0.02; Hf(s) 1.08 1.81 0.00; Hf(s) -1.28 -2.12 -0.07; Hf(s) 1.86 -1.35 0.02; N(s) -0.11 -0.17 0.04"}}, "notes": ["Whatever has over nine atoms other than H is in a wider cell than the rest. Each energy is taken against its own cell's clean slab."], "run_times": ["a search for a fragment's poses with the learned potential PET-MAD (152 atoms): 2,439 s on 16 vCPUs (Intel Xeon).", "a search for a step's saddles with the learned potential PET-MAD (152 atoms): 7,192 s on 16 vCPUs (Intel Xeon).", "rev-vdW-DF2 search for a saddle and its ends in our DFT code, with the learned potential PET-MAD choosing the steps, 2 runs (152 atoms): 2,292 to 4,832 s each on 16 vCPUs (Intel Xeon).", "rev-vdW-DF2 relaxation of a slab in our DFT code (120 atoms): 125 s on 16 vCPUs (AMD EPYC).", "a run of our DFT code that needed more memory, 2 runs (120 to 152 atoms): 325 to 345 s each on 16 vCPUs (AMD EPYC).", "rev-vdW-DF2 single point on a slab in our DFT code, with a search for lower electronic states, 2 runs (120 to 152 atoms): 1,102 to 1,476 s each on 32 vCPUs (Intel Xeon).", "r²SCAN+rVV10 single point on a slab in our DFT code, with a search for lower electronic states, 2 runs (120 to 152 atoms): 673 to 994 s each on 16 vCPUs (AMD EPYC, Intel Xeon).", "optB88-vdW single point on a slab in our DFT code, with a search for lower electronic states, 2 runs (120 to 152 atoms): 250 to 323 s each on 16 vCPUs (AMD EPYC, Intel Xeon).", "RPBE single point on a slab in our DFT code, with a search for lower electronic states, 2 runs (120 to 152 atoms): 226 to 368 s each on 16 vCPUs (Intel Xeon).", "rev-vdW-DF2 single point on a slab in our DFT code, with a search for lower electronic states (120 atoms): 122 s on 16 vCPUs (AMD EPYC).", "searches for saddles and their ends with a learned potential, and not DFT (152 atoms): 48 s on one shared H100.", "rev-vdW-DF2 force constants of an adsorbate by finite differences in our DFT code, 6 runs (152 atoms): 1,733 to 2,569 s each on 16 vCPUs (AMD EPYC, Intel Xeon)."]}